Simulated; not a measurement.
{"formula": "C2H8Li2N10O3", "space_group": "P-1", "property": "electric field gradients and quadrupole couplings", "method": {"name": "r²SCAN+rVV10", "program": "dft", "known_error": "In our tests on 74 crystals, 83 quadrupole couplings of various elements lay typically 10% from the measured ones, and within 25% four times in five, though small ones can be far off."}, "notes": ["The gradients are for atoms at rest. Vzz is the tensor's principal value of largest size. A coupling is the size of eQVzz/h, for the isotope's tabulated quadrupole moment Q (Stone, IAEA, INDC(NDS)-0833, 2021). A site's number counts its element's sites in the structure's order.", "Our tests had no ²H, and no ¹⁴N in a molecule. Where water or a CH₃, NH₃ or NH₄ group turns, a measured coupling is an average, and can be far smaller.", "The remaining notes are on the crystal's structure and ground state.", "The gap in r²SCAN+rVV10 is typically 20 to 30% too narrow, by our tests."], "caution": "Some of these results are doubtful; see the notes after them.", "values": {"sites": {"Li1": {"Vzz_1e21_V_per_m2": -0.127, "asymmetry": 0.64, "isotope": "7Li", "quadrupole_coupling_size_MHz": 0.123, "highest_NQR_line_MHz": 0.066}, "Li2": {"Vzz_1e21_V_per_m2": 0.064, "asymmetry": 0.58, "isotope": "7Li", "quadrupole_coupling_size_MHz": 0.062, "highest_NQR_line_MHz": 0.033}, "C1": {"Vzz_1e21_V_per_m2": 1.37, "asymmetry": 0.3}, "C2": {"Vzz_1e21_V_per_m2": 1.11, "asymmetry": 0.57}, "O1": {"Vzz_1e21_V_per_m2": -13.7, "asymmetry": 0.82, "isotope": "17O", "quadrupole_coupling_size_MHz": 8.51, "highest_NQR_line_MHz": 2.32}, "O2": {"Vzz_1e21_V_per_m2": -13.3, "asymmetry": 0.79, "isotope": "17O", "quadrupole_coupling_size_MHz": 8.25, "highest_NQR_line_MHz": 2.26}, "O3": {"Vzz_1e21_V_per_m2": -13.2, "asymmetry": 0.83, "isotope": "17O", "quadrupole_coupling_size_MHz": 8.17, "highest_NQR_line_MHz": 2.22}, "N1": {"Vzz_1e21_V_per_m2": -8.29, "asymmetry": 0.63, "Vzz_axis": "at 53° to its shortest bond (to N)", "isotope": "14N", "quadrupole_coupling_size_MHz": 4.1, "highest_NQR_line_MHz": 3.71}, "N2": {"Vzz_1e21_V_per_m2": -8.02, "asymmetry": 0.69, "Vzz_axis": "at 53° to its shortest bond (to N)", "isotope": "14N", "quadrupole_coupling_size_MHz": 3.96, "highest_NQR_line_MHz": 3.66}, "N3": {"Vzz_1e21_V_per_m2": -7.04, "asymmetry": 0.94, "Vzz_axis": "at 41° to its shortest bond (to C)", "isotope": "14N", "quadrupole_coupling_size_MHz": 3.48, "highest_NQR_line_MHz": 3.43}, "N4": {"Vzz_1e21_V_per_m2": 7.09, "asymmetry": 0.92, "Vzz_axis": "at 49° to its shortest bond (to C)", "isotope": "14N", "quadrupole_coupling_size_MHz": 3.5, "highest_NQR_line_MHz": 3.43}, "N5": {"Vzz_1e21_V_per_m2": -7.83, "asymmetry": 0.75, "Vzz_axis": "at 52° to its shortest bond (to N)", "isotope": "14N", "quadrupole_coupling_size_MHz": 3.87, "highest_NQR_line_MHz": 3.63}, "N6": {"Vzz_1e21_V_per_m2": -7.75, "asymmetry": 0.77, "Vzz_axis": "at 53° to its shortest bond (to N)", "isotope": "14N", "quadrupole_coupling_size_MHz": 3.83, "highest_NQR_line_MHz": 3.61}, "N7": {"Vzz_1e21_V_per_m2": 6.88, "asymmetry": 0.65, "Vzz_axis": "at 50° to its shortest bond (to C)", "isotope": "14N", "quadrupole_coupling_size_MHz": 3.4, "highest_NQR_line_MHz": 3.11}, "N8": {"Vzz_1e21_V_per_m2": -12.9, "asymmetry": 0.54, "Vzz_axis": "at 76° to the line to its nearest atom, an H", "isotope": "14N", "quadrupole_coupling_size_MHz": 6.36, "highest_NQR_line_MHz": 5.63}, "N9": {"Vzz_1e21_V_per_m2": -12.8, "asymmetry": 0.54, "Vzz_axis": "at 70° to the line to its nearest atom, an H", "isotope": "14N", "quadrupole_coupling_size_MHz": 6.33, "highest_NQR_line_MHz": 5.6}, "N10": {"Vzz_1e21_V_per_m2": -6.91, "asymmetry": 0.91, "Vzz_axis": "at 40° to its shortest bond (to C)", "isotope": "14N", "quadrupole_coupling_size_MHz": 3.41, "highest_NQR_line_MHz": 3.34}, "H1": {"Vzz_1e21_V_per_m2": 3.23, "asymmetry": 0.15, "isotope": "2H", "quadrupole_coupling_size_MHz": 0.223, "highest_NQR_line_MHz": 0.176}, "H2": {"Vzz_1e21_V_per_m2": 3.84, "asymmetry": 0.12, "isotope": "2H", "quadrupole_coupling_size_MHz": 0.265, "highest_NQR_line_MHz": 0.207}, "H3": {"Vzz_1e21_V_per_m2": 3.66, "asymmetry": 0.11, "isotope": "2H", "quadrupole_coupling_size_MHz": 0.253, "highest_NQR_line_MHz": 0.197}, "H4": {"Vzz_1e21_V_per_m2": 3.3, "asymmetry": 0.13, "isotope": "2H", "quadrupole_coupling_size_MHz": 0.228, "highest_NQR_line_MHz": 0.179}, "H5": {"Vzz_1e21_V_per_m2": 3.03, "asymmetry": 0.15, "isotope": "2H", "quadrupole_coupling_size_MHz": 0.209, "highest_NQR_line_MHz": 0.165}, "H6": {"Vzz_1e21_V_per_m2": 3.47, "asymmetry": 0.13, "isotope": "2H", "quadrupole_coupling_size_MHz": 0.24, "highest_NQR_line_MHz": 0.188}, "H7": {"Vzz_1e21_V_per_m2": 3.13, "asymmetry": 0.23, "isotope": "2H", "quadrupole_coupling_size_MHz": 0.216, "highest_NQR_line_MHz": 0.175}, "H8": {"Vzz_1e21_V_per_m2": 3.34, "asymmetry": 0.2, "isotope": "2H", "quadrupole_coupling_size_MHz": 0.231, "highest_NQR_line_MHz": 0.185}}}, "structure": {"cell": {"a": 6.665, "b": 7.668, "c": 9.929, "alpha": 83.77, "beta": 75.39, "gamma": 66.39}, "sites": [["Li", "2i", 0.0121, 0.361, 0.4263], ["Li", "2i", 0.071, 0.8625, 0.1663], ["C", "2i", 0.2975, 0.1493, 0.1122], ["C", "2i", 0.3192, 0.9457, 0.439], ["O", "2i", 0.1404, 0.5644, 0.7209], ["O", "2i", 0.2213, 0.488, 0.4188], ["O", "2i", 0.321, 0.6122, 0.1452], ["N", "2i", 0.1206, 0.1645, 0.9586], ["N", "2i", 0.1362, 0.0469, 0.6412], ["N", "2i", 0.1587, 0.0993, 0.5068], ["N", "2i", 0.1786, 0.067, 0.0734], ["N", "2i", 0.1996, 0.297, 0.9312], ["N", "2i", 0.2754, 0.8709, 0.6521], ["N", "2i", 0.3155, 0.2923, 0.0258], ["N", "2i", 0.3805, 0.1052, 0.229], ["N", "2i", 0.3922, 0.9326, 0.2958], ["N", "2i", 0.3958, 0.8021, 0.5252], ["H", "2i", 0.1513, 0.4771, 0.8014], ["H", "2i", 0.1977, 0.6582, 0.7341], ["H", "2i", 0.2752, 0.5398, 0.3295], ["H", "2i", 0.3113, 0.5099, 0.0987], ["H", "2i", 0.3568, 0.4, 0.4507], ["H", "2i", 0.4463, 0.6407, 0.0861], ["H", "2i", 0.5074, 0.1458, 0.2328], ["H", "2i", 0.4563, 0.1765, 0.7358]], "relaxed_in": "r²SCAN+rVV10", "starting_structure": "a measured one from the Crystallography Open Database"}, "ground_state": {"method": "r²SCAN+rVV10", "program": "dft", "energy_above_hull_meV_per_atom": 210, "magnetic_order": "none"}, "notes_on_the_results": {"notes": ["By Löwdin's projections, N1's p orbital along the axis of Vzz holds 1.49 electrons, and the two across it 1.09 each on average; N8's p orbital along the axis of Vzz holds 1.72 electrons, and the two across it 1.15 each on average; N9's p orbital along the axis of Vzz holds 1.72 electrons, and the two across it 1.13 each on average. These counts move charge from anions to cations, so they compare only between sites with like neighbours, and to about 0.03 electron. In our tests such counts followed large changes of a gradient, but not always those of about 10%.", "Where the asymmetry is near 1, Vzz's sign and axis say little."]}, "run_times": {"this_property": ["r²SCAN+rVV10 single point with electric field gradients (50 atoms, 90 k-points): 28 s on 16 vCPUs (AMD EPYC).", "r²SCAN+rVV10 single point (50 atoms, 90 k-points): 37 s on 16 vCPUs (AMD EPYC).", "Together these used 17 vCPU-minutes."]}}